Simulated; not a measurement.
{"material": "amorphous Ta₇₈Ge₂₂ oxide", "family": "optical oxide films and glasses", "design": {"base": "Ta", "second": "Ge", "second_percent": 22, "third": null, "third_percent": 0, "fourth": null, "fourth_percent": 0}, "nominal_atomic_percent": {"Ge": 6.49, "O": 70.5, "Ta": 23.01}, "method": "One cell of this glass, which learned potentials quenched from the melt and DFT then relaxed. One cell's values scatter about the glass's. Springs kept the hot anions from pairing. So fast a quench leaves more disorder than a real glass has, and the composition may really crystallise or unmix. VASP then calculated the cells in r²SCAN+rVV10 at one k-point, without spin. A cell counts as relaxed if no force is over 0.15 eV/Å. A learned potential proposes how the ions follow a strain or a field, and directions in which it slides are pinned. That can leave one cell's modulus a fifth too high. The moduli are Voigt's averages, an upper bound. Neighbours are counted within 1.32 times the cation's usual distance to its three nearest anions, and their means are over the cations. The mean bond length averages each kind of bond's median. The formation energy is from the elements' crystals and molecules, whose runs had their own cutoff and k-meshes, with no correction. The electrons' responses are plain r²SCAN's. The spectrum is of independent electrons on a finer mesh, with the empty bands raised by HSE06's shift. Tauc's line is fitted where α is 30,000 to 200,000 per cm, and no gap is given where it ends well below the cells' lowest transitions. The index is at 633 nm, from ε∞ in a finite field, with that spectrum's dispersion.", "check_against_measurements": {"summary": "Against measurements on dense films and bulk glasses of oxides and oxynitrides, this method's mean error, and its root-mean-square error in a change, were: density 1% low and 5% (45 cases); Young's modulus 18% low and 21% (29 cases); index 1% high and 3% (34 cases); dielectric constant κ 3% low and 37% (76 cases); Tauc gap 13% low and 23% (31 cases, and 1 with no value). Over amorphous materials of all sorts, they were 1% high and 2% for 50 bond lengths, and 1% high and 13% for 53 coordination numbers. No formation energy or thermal conductivity was compared.", "properties": {"density": {"bar": "met", "least_change_taken_as_resolved": "12%"}, "Young's modulus": {"bar": "missed, with an error in a change of 21% (23% among films), against a bar of 11% and 64% for predicting no change", "least_change_taken_as_resolved": "26%"}, "refractive index": {"bar": "missed, with an error in a change of 4.1% among films, against a bar of 3.5% and 19% for predicting no change", "least_change_taken_as_resolved": "7%"}, "dielectric constant κ": {"bar": "missed, with an error in a change of 37% (45% among films), against a bar of 15% and 90% for predicting no change", "least_change_taken_as_resolved": "57%"}, "Tauc gap": {"bar": "missed, with an error in a change of 23%, against a bar of 9% and 39% for predicting no change", "least_change_taken_as_resolved": "26%"}, "mean bond length": {"bar": "missed, with an error in a change of 2.7% among films, against a bar of 2% and 22% for predicting no change", "least_change_taken_as_resolved": "4%"}, "mean coordination number": {"bar": "missed, with an error in a change of 13% (15% among films), against a bar of 10% and 69% for predicting no change", "least_change_taken_as_resolved": "17%"}}}, "atoms_in_the_cell": {"Ge": 6, "O": 72, "Ta": 24}, "density_g_per_cm3": 6.866, "youngs_modulus_gpa": 89.057, "mean_coordination": 5.467, "mean_bond_length_angstrom": 1.931, "formation_energy_ev_per_atom": -2.789, "static_dielectric_constant": 16.203, "refractive_index": 2.024, "tauc_gap_ev": 4.732, "bulk_modulus_gpa": 70.722, "shear_modulus_gpa": 34.515, "electronic_dielectric_constant": 3.939, "hse06_gap_between_levels_at_gamma_ev": 4.449, "failures": [], "structure_from_the_learned_potential": {"cubic_cell_side_angstrom": 11.407, "positions_angstrom": {"Ge": [[3.515, 7.972, 8.576], [0.694, 10.891, 5.088], [2.015, 7.119, 11.041], [6.372, 8.454, 7.704], [4.278, 1.183, 3.725], [0.855, 2.399, 0.446]], "O": [[6.237, 6.466, 2.842], [2.262, 5.287, 5.578], [10.475, 3.172, 2.671], [11.35, 4.042, 8.703], [5.247, 0.621, 11.28], [0.861, 11.201, 9.316], [5.984, 8.075, 6.026], [9.244, 5.233, 10.78], [5.729, 0.805, 4.644], [8.672, 4.959, 1.923], [10.775, 6.763, 1.066], [3.879, 3.125, 6.1], [0.319, 4.243, 0.687], [3.116, 1.287, 8.208], [10.77, 10.295, 6.059], [1.81, 10.021, 4.12], [8.135, 2.698, 0.182], [0.855, 8.523, 10.937], [6.983, 4.724, 9.894], [1.364, 0.66, 0.739], [1.777, 2.709, 10.335], [2.252, 2.927, 1.547], [0.004, 0.692, 4.009], [3.511, 7.677, 10.309], [2.543, 5.26, 11.139], [1.928, 8.534, 8.172], [2.107, 7.011, 1.426], [9.94, 6.597, 8.48], [9.292, 8.138, 10.564], [8.227, 11.343, 0.303], [10.377, 6.039, 3.762], [0.207, 9.029, 2.181], [10.72, 9.223, 8.379], [3.814, 5.17, 2.571], [6.789, 2.07, 6.97], [1.021, 4.951, 3.109], [5.717, 4.591, 7.356], [8.681, 8.628, 1.691], [3.291, 10.886, 10.439], [1.371, 0.113, 6.623], [1.341, 7.391, 4.035], [5.745, 0.109, 8.416], [0.983, 2.796, 6.449], [3.852, 8.252, 3.587], [5.22, 2.658, 9.342], [9.353, 2.651, 5.421], [8.198, 0.294, 6.092], [7.082, 7.157, 8.61], [10.819, 4.759, 5.997], [9.309, 11.318, 8.965], [2.662, 9.708, 1.128], [7.498, 9.76, 7.8], [8.654, 3.844, 7.827], [0.277, 7.199, 6.399], [6.144, 4.21, 1.469], [4.291, 0.036, 2.411], [7.202, 6.692, 0.266], [10.796, 10.38, 0.035], [5.664, 9.187, 0.814], [10.504, 1.492, 7.537], [8.317, 1.217, 3.485], [2.828, 4.359, 8.198], [4.867, 9.04, 8.389], [3.877, 6.658, 7.479], [4.975, 5.662, 4.891], [10.665, 1.84, 11.273], [4.517, 2.807, 3.193], [1.074, 6.385, 9.56], [6.548, 8.804, 3.4], [6.784, 3.494, 4.369], [7.723, 1.737, 9.247], [2.9, 1.032, 4.761]], "Ta": [[10.521, 5.186, 2.088], [6.764, 3.526, 8.429], [1.609, 4.386, 9.528], [8.566, 6.653, 9.748], [11.044, 11.087, 7.85], [5.512, 4.42, 3.204], [2.511, 1.853, 6.494], [1.29, 10.567, 11.063], [2.258, 4.788, 1.683], [1.947, 8.614, 2.831], [6.936, 7.977, 1.622], [4.515, 0.94, 9.461], [0.177, 7.624, 8.182], [7.693, 4.46, 0.337], [3.926, 5.015, 6.517], [0.539, 5.898, 4.956], [4.391, 10.601, 0.748], [7.653, 0.247, 7.88], [7.253, 1.773, 5.11], [9.991, 1.896, 3.849], [8.981, 1.139, 10.719], [10.374, 8.642, 0.741], [5.421, 7.608, 4.292], [10.38, 3.389, 7.201]]}}, "structure_relaxed_by_dft": {"cubic_cell_side_angstrom": 11.278, "positions_angstrom": {"Ge": [[3.387, 7.983, 8.417], [0.739, 10.692, 5.077], [1.951, 7.108, 10.872], [6.269, 8.356, 7.673], [4.278, 1.143, 3.707], [0.731, 2.413, 0.61]], "O": [[6.266, 6.382, 2.927], [2.186, 5.339, 5.419], [10.776, 2.899, 2.208], [11.208, 3.928, 8.627], [5.29, 0.653, 11.176], [0.886, 11.027, 9.254], [5.969, 7.887, 6.007], [9.279, 5.222, 11.133], [5.774, 0.762, 4.543], [8.622, 4.407, 2.093], [10.635, 6.917, 1.195], [3.844, 3.102, 5.987], [0.447, 4.371, 0.419], [3.077, 1.362, 8.168], [10.726, 10.013, 6.029], [1.923, 9.933, 4.1], [7.999, 2.458, 0.212], [0.749, 8.504, 10.764], [7.245, 4.657, 9.797], [1.216, 0.668, 0.933], [1.793, 2.617, 10.337], [2.227, 2.96, 1.594], [11.265, 0.596, 3.998], [3.407, 7.779, 10.16], [2.691, 5.279, 10.957], [1.786, 8.452, 7.954], [2.053, 6.991, 1.383], [9.753, 6.39, 8.542], [9.071, 8.053, 10.535], [8.041, 11.033, 0.338], [10.106, 5.795, 3.593], [0.318, 9.335, 1.921], [10.468, 9.044, 8.349], [3.821, 5.214, 2.571], [6.762, 2.052, 6.839], [0.942, 5.016, 2.908], [5.62, 4.584, 7.334], [8.585, 8.619, 1.847], [3.228, 10.912, 10.406], [1.39, 0.09, 6.599], [0.897, 7.511, 3.854], [5.67, 0.181, 8.323], [0.943, 2.749, 6.282], [3.666, 8.0, 3.609], [5.241, 2.734, 9.326], [9.371, 2.63, 5.167], [8.193, 0.267, 5.97], [6.945, 7.126, 8.704], [10.697, 4.711, 5.901], [9.193, 11.092, 8.858], [2.701, 9.573, 1.079], [7.402, 9.649, 7.677], [8.566, 3.802, 7.595], [0.068, 7.106, 6.273], [6.001, 4.117, 1.455], [4.279, 11.266, 2.407], [7.143, 6.521, 0.41], [10.517, 10.462, 11.158], [5.646, 9.029, 0.716], [10.355, 1.396, 7.413], [8.334, 1.192, 3.283], [2.713, 4.281, 8.093], [4.742, 9.049, 8.201], [3.799, 6.624, 7.406], [4.919, 5.547, 4.88], [10.525, 1.895, 11.018], [4.433, 2.784, 3.204], [1.022, 6.31, 9.468], [6.292, 8.772, 3.354], [6.772, 3.449, 4.326], [7.729, 1.69, 9.139], [2.918, 0.962, 4.753]], "Ta": [[10.374, 5.142, 1.776], [6.744, 3.492, 8.276], [1.564, 4.278, 9.537], [8.389, 6.466, 9.809], [10.945, 10.875, 7.815], [5.467, 4.366, 3.24], [2.489, 1.828, 6.437], [1.262, 10.482, 11.079], [2.326, 4.814, 1.6], [1.906, 8.569, 2.76], [6.87, 7.902, 1.676], [4.485, 1.032, 9.415], [0.067, 7.471, 8.067], [7.624, 4.205, 0.473], [3.759, 4.969, 6.459], [0.38, 5.875, 4.749], [4.424, 10.484, 0.724], [7.574, 0.263, 7.758], [7.327, 1.715, 4.961], [10.019, 1.882, 3.586], [8.938, 0.892, 10.618], [10.146, 8.737, 0.718], [5.307, 7.482, 4.299], [10.316, 3.303, 7.074]]}}, "run_times": ["melt and quench on the learned potential PET-MAD-S 1.6 (with VASP's single points, to correct its pressure), 6 runs (98 to 102 atoms): 7,724 to 9,887 s each on 4 vCPUs (AMD EPYC, Intel Xeon).", "r²SCAN+rVV10 relaxation in VASP, 6 runs (98 to 102 atoms): 776 to 4,924 s each on 16 vCPUs (AMD EPYC, Intel Xeon).", "r²SCAN response to a field in VASP, 4 runs (98 to 102 atoms): 1,460 to 3,845 s each on 16 vCPUs (AMD EPYC, Intel Xeon).", "r²SCAN+rVV10 force constants in VASP, 4 runs (98 to 102 atoms): 1,267 to 1,437 s each on 16 vCPUs (AMD EPYC).", "r²SCAN+rVV10 elastic constants in VASP, 5 runs (98 to 102 atoms): 1,728 to 2,429 s each on 16 vCPUs (AMD EPYC, Intel Xeon).", "HSE06 levels in VASP, 4 runs (98 to 102 atoms): 267 to 351 s each on 16 vCPUs (AMD EPYC, Intel Xeon).", "r²SCAN optical spectrum in VASP, 4 runs (98 to 102 atoms): 983 to 1,313 s each on 16 vCPUs (AMD EPYC, Intel Xeon).", "r²SCAN+rVV10 elastic constants in VASP, with no result: 1,913 s on 16 vCPUs (Intel Xeon)."]}